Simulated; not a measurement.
{"material": "amorphous SiO₂/largely crystalline HfO₂ with an oxide layer of Ho, at 10.9×10¹⁴ cations/cm²", "family": "thinner and thicker dipole layers between amorphous silica and largely crystalline hafnia", "design": {"dopant": "Ho", "codopant": null, "share": 50, "cations": 12}, "added_cations_1e14_per_cm2": {"Ho": 10.88}, "method": "Learned potentials made this structure. NEP89 quenched the two films, and PET-MAD relaxed them, and then, with every mass set to 25 u, melted the middle of the stack at 5000 K, held it at 3200 K for 4.5 ps, cooled it to 1400 K in 9 ps and then to 100 K, and relaxed it. r²SCAN in our DFT code at 500 eV (PAW, Γ point, dipole correction) then relaxed it for up to 12 steps, towards 0.12 eV/Å. Atoms tagged 0 stayed where the potentials put them, and those tagged 2 moved as one body. The undoped stacks' and crystalline oxides' values were calculated beforehand in our DFT code, with the same PAW files. A threshold shift is the vacuum step of a blank, which is the same stack with a layer of HfO₂, less this stack's. The learned potential is poor for open 4f shells, so it melted Y in place of Ho, and only the DFT relaxation tells the two apart. There Ho is trivalent, with its 4f electrons held in the core, so their levels are left out of the gap. The blank's layer has as many cations as this one. What HSE06 adds to the blank is taken from a blank with eight. No cell was tested for whether bonds still join the silica to the hafnia.", "check_against_measurements": "At this dose the method failed its check. With La, Al and Y, mean shifts from the blank were 0.37 V off, where predicting no shift gives 0.29, though the three came out in the measured order. From the stack with no layer, which wasn't the check's zero, they were 0.20 V off. The measured values were interpolated or scaled from other doses, and the other elements and quantities are unchecked at this one. No measured shift was compared for Ho.", "limits": "There is no silicon channel, gate metal or fixed charge, and the layer was put at the interface by hand. The potentials have no explicit long-range electrostatics. PET-MAD's energies favour large dipoles more than r²SCAN's do, so it probably exaggerates differences between layers. The slab's free faces can set its gap. The melt's height is fixed by an assumed volume for each oxide, which the added thickness mostly repeats.", "note": "This is one small glass. Its step scatters from glass to glass by 0.6 to 1.2 V, depending on the layer, so only the mean of many is a prediction. A state's shares are as our DFT code divides it among the atoms, and another division would give other shares.", "caution": "Some of these results are doubtful; see the notes after them.", "zero_of_the_shifts": "The blank only adds HfO₂ to HfO₂, which should shift nothing, yet its vacuum step lies 0.41 ± 0.05 V from that of the stack with no layer, for an unknown cause. So the zero of these shifts is unsure by about that much, and those from the blank were mostly more negative than the measured ones.", "threshold_shift_of_all_cells_V": {"mean": -0.715, "standard_error": 0.075, "cells": 128, "mean_from_the_stack_with_no_layer": -0.305}, "r2SCAN": {"vacuum_step_hafnia_less_silica_eV": -0.679, "slab_gap_eV": 4.291, "highest_filled_state_shares": {"O": 0.96, "Si": 0.0, "Hf": 0.03, "Ho": 0.01}, "lowest_empty_state_shares": {"O": 0.44, "Si": 0.01, "Hf": 0.53, "Ho": 0.02}, "threshold_shift_V": -1.194, "largest_force_left_eV_per_angstrom": 0.847, "dopants": {"Ho": {"effective_coordination_number": 5.17, "oxygen_bond_angstrom": 2.238, "share_of_its_oxygens_on_Si": 0.34, "share_of_its_oxygens_on_Hf": 0.59}}, "Si_O_Si_bridges": 42, "oxygens_on_one_Si": 12, "O_O_bonds": 0}, "structure_from_the_learned_potentials": {"cell_angstrom": [10.5, 10.5, 30.0], "elements": "O O O O Si O O Si O Si O Si O O O O O Si Si O O Si Si Si O Si O O O Si O O O Si Si O O O Si O Si O O Si O Si O O Si O O O O O Si O O O O O O Si O Si Si O O O Si O O Si O O Hf O O O O O Hf O Hf Hf O O O Hf Hf O Hf Hf O O Hf Hf O O O O O O O O O Hf O O Hf Hf O O O O O O O Hf O O O Hf Hf Hf O Hf Hf O O O Hf O O O Hf O O O Hf O Hf O Hf O O Ho Ho O Ho Ho Ho Ho O O O O Ho O O O Ho O O Ho Ho O O O O Ho O Ho O O", "tags": "111010101100111010101010011111110101000001110000000000011001110011110001112212122212112122222111111122121221212212112121112111222212211221112122111111111111111111111111111111", "positions_angstrom": [[0.991, 5.126, 13.629], [7.609, 8.091, 9.666], [5.172, 8.041, 15.679], [5.884, 2.443, 5.401], [0.148, 8.88, 11.713], [0.564, 1.267, 5.316], [9.812, 2.453, 11.942], [8.22, 1.629, 8.201], [9.119, 6.151, 9.054], [3.076, 5.913, 10.15], [4.979, 0.571, 7.167], [3.121, 4.092, 7.584], [6.524, 9.672, 11.555], [0.583, 8.884, 10.112], [4.668, 9.307, 13.519], [8.508, 2.124, 5.162], [8.962, 8.973, 11.704], [9.2, 8.319, 5.778], [1.593, 8.238, 8.966], [8.0, 7.351, 5.172], [5.597, 1.01, 9.657], [5.835, 0.018, 8.42], [7.477, 8.384, 11.238], [1.862, 1.843, 8.678], [3.276, 1.653, 5.532], [4.337, 8.01, 8.848], [8.554, 1.777, 9.789], [3.324, 4.779, 9.035], [9.822, 5.726, 11.562], [10.386, 6.147, 13.0], [10.029, 3.955, 9.722], [1.794, 6.73, 9.58], [7.012, 6.582, 7.449], [9.047, 5.125, 10.288], [3.934, 6.487, 6.071], [3.054, 8.936, 9.191], [9.583, 1.3, 7.398], [5.411, 6.386, 5.377], [4.66, 1.943, 6.351], [0.157, 7.94, 5.129], [6.974, 6.236, 5.848], [2.803, 7.598, 14.727], [3.139, 1.826, 9.684], [9.944, 2.495, 10.345], [1.915, 0.639, 7.587], [9.534, 1.0, 5.794], [1.792, 3.168, 7.716], [2.84, 7.321, 5.212], [8.152, 7.243, 8.41], [7.395, 0.229, 8.013], [2.162, 9.77, 5.326], [4.149, 7.168, 7.513], [7.429, 4.682, 5.53], [3.195, 5.057, 6.296], [1.643, 8.293, 5.709], [4.958, 8.657, 18.501], [4.481, 6.882, 10.032], [9.048, 9.944, 5.527], [7.467, 2.858, 7.443], [7.566, 4.703, 10.651], [4.987, 3.229, 11.079], [5.514, 10.405, 12.659], [4.41, 3.12, 7.44], [1.981, 0.748, 5.941], [4.509, 1.812, 10.573], [0.646, 1.636, 9.712], [5.571, 8.978, 8.673], [0.432, 10.21, 12.596], [7.337, 3.072, 5.835], [9.196, 7.953, 7.381], [1.437, 8.235, 7.306], [3.942, 8.765, 14.907], [5.668, 1.986, 16.699], [5.744, 0.666, 19.067], [2.233, 0.495, 24.443], [0.481, 6.894, 24.867], [3.544, 4.313, 15.872], [2.237, 9.742, 22.859], [9.754, 9.488, 19.208], [5.734, 9.749, 22.855], [9.232, 0.496, 24.441], [5.734, 7.222, 23.056], [9.187, 4.238, 20.663], [5.733, 0.499, 24.439], [4.092, 5.688, 20.566], [1.313, 2.466, 15.543], [5.733, 1.972, 23.049], [7.297, 1.855, 18.841], [7.485, 8.336, 23.339], [7.484, 4.454, 24.812], [5.733, 5.748, 24.444], [0.485, 3.081, 23.341], [3.985, 4.453, 24.816], [3.912, 3.054, 21.149], [6.296, 7.601, 17.338], [1.887, 5.297, 20.874], [2.044, 7.148, 20.208], [0.868, 0.708, 20.666], [7.898, 0.832, 20.467], [8.223, 5.738, 19.624], [0.484, 4.451, 24.812], [9.234, 7.217, 23.046], [0.592, 3.346, 21.218], [7.487, 6.896, 24.866], [7.367, 3.491, 21.24], [7.484, 3.086, 23.338], [2.234, 7.214, 23.053], [6.037, 3.542, 18.89], [3.982, 8.334, 23.343], [8.988, 9.28, 17.302], [7.484, 9.704, 24.814], [0.482, 9.701, 24.81], [0.268, 8.612, 21.261], [2.234, 1.964, 23.051], [2.398, 8.924, 18.479], [7.836, 8.465, 21.191], [3.982, 6.894, 24.871], [3.711, 7.065, 19.015], [9.235, 1.968, 23.051], [0.16, 9.513, 16.181], [0.301, 4.68, 16.582], [9.249, 7.5, 19.94], [3.983, 3.085, 23.341], [9.575, 10.418, 20.934], [8.206, 0.663, 17.424], [2.228, 2.152, 20.119], [2.233, 5.745, 24.444], [5.733, 4.5, 22.857], [3.983, 1.644, 24.867], [3.985, 9.703, 24.816], [5.456, 4.236, 20.659], [7.482, 1.646, 24.864], [9.231, 9.745, 22.856], [2.591, 6.153, 17.617], [2.177, 9.297, 20.529], [9.234, 4.494, 22.855], [0.484, 1.643, 24.87], [2.033, 4.135, 19.263], [2.046, 3.86, 17.111], [2.508, 2.032, 18.084], [9.233, 5.747, 24.438], [3.314, 0.454, 20.042], [0.484, 8.331, 23.338], [2.236, 4.493, 22.86], [7.608, 8.315, 18.642], [7.384, 1.456, 15.552], [3.213, 5.552, 13.968], [5.261, 6.046, 18.138], [7.117, 6.866, 14.372], [3.971, 0.328, 17.843], [8.879, 5.064, 17.502], [1.037, 0.424, 14.826], [9.911, 7.251, 17.88], [4.415, 0.807, 11.898], [4.003, 8.557, 21.136], [10.439, 5.886, 20.733], [8.781, 0.684, 12.516], [9.174, 6.093, 14.084], [7.116, 5.916, 16.402], [3.232, 5.492, 11.678], [10.103, 3.569, 14.744], [9.43, 1.31, 14.45], [6.652, 0.717, 13.519], [5.596, 4.222, 16.752], [5.703, 5.189, 11.535], [8.986, 3.244, 18.93], [3.188, 9.996, 15.682], [6.99, 7.167, 12.131], [0.566, 7.611, 12.632], [5.981, 9.537, 20.435], [7.719, 8.541, 15.936], [1.38, 7.743, 16.885], [5.438, 5.487, 13.735], [8.135, 3.47, 15.936]]}, "structure_after_r2SCAN": {"cell_angstrom": [10.5, 10.5, 30.0], "elements": "O O O O Si O O Si O Si O Si O O O O O Si Si O O Si Si Si O Si O O O Si O O O Si Si O O O Si O Si O O Si O Si O O Si O O O O O Si O O O O O O Si O Si Si O O O Si O O Si O O Hf O O O O O Hf O Hf Hf O O O Hf Hf O Hf Hf O O Hf Hf O O O O O O O O O Hf O O Hf Hf O O O O O O O Hf O O O Hf Hf Hf O Hf Hf O O O Hf O O O Hf O O O Hf O Hf O Hf O O Ho Ho O Ho Ho Ho Ho O O O O Ho O O O Ho O O Ho Ho O O O O Ho O Ho O O", "tags": "111010101100111010101010011111110101000001110000000000011001110011110001112212122212112122222111111122121221212212112121112111222212211221112122111111111111111111111111111111", "positions_angstrom": [[0.916, 5.166, 13.438], [7.51, 8.134, 9.563], [4.575, 7.658, 15.48], [5.884, 2.443, 5.401], [0.008, 8.878, 11.47], [0.564, 1.267, 5.316], [9.788, 2.473, 11.91], [8.22, 1.629, 8.201], [9.106, 6.236, 9.196], [2.992, 5.931, 10.109], [4.979, 0.571, 7.167], [3.121, 4.092, 7.584], [6.366, 9.527, 11.437], [0.409, 8.944, 9.879], [4.58, 9.15, 13.4], [8.508, 2.124, 5.162], [8.829, 8.921, 11.586], [9.2, 8.319, 5.778], [1.535, 8.247, 8.925], [8.0, 7.351, 5.172], [5.619, 1.014, 9.659], [5.835, 0.018, 8.42], [7.359, 8.284, 11.148], [1.862, 1.843, 8.678], [3.276, 1.653, 5.532], [4.272, 8.03, 8.846], [8.57, 1.737, 9.8], [3.324, 4.807, 9.009], [9.459, 5.477, 11.745], [10.324, 6.236, 12.91], [9.948, 3.977, 9.678], [1.713, 6.741, 9.547], [7.012, 6.582, 7.449], [8.887, 5.07, 10.287], [3.934, 6.487, 6.071], [2.984, 8.942, 9.202], [9.583, 1.3, 7.398], [5.411, 6.386, 5.377], [4.66, 1.943, 6.351], [0.157, 7.94, 5.129], [6.974, 6.236, 5.848], [2.364, 7.587, 14.279], [3.146, 1.824, 9.641], [9.948, 2.527, 10.319], [1.915, 0.639, 7.587], [9.534, 1.0, 5.794], [1.792, 3.168, 7.716], [2.84, 7.321, 5.212], [8.152, 7.243, 8.41], [7.395, 0.229, 8.013], [2.162, 9.77, 5.326], [4.149, 7.168, 7.513], [7.429, 4.682, 5.53], [3.195, 5.057, 6.296], [1.643, 8.293, 5.709], [4.422, 8.433, 18.143], [4.387, 6.911, 10.035], [9.048, 9.944, 5.527], [7.467, 2.858, 7.443], [7.398, 4.566, 10.434], [4.945, 3.103, 11.173], [5.37, 10.266, 12.535], [4.41, 3.12, 7.44], [1.981, 0.748, 5.941], [4.468, 1.735, 10.572], [0.65, 1.672, 9.712], [5.494, 9.001, 8.656], [0.294, 10.196, 12.339], [7.337, 3.072, 5.835], [9.196, 7.953, 7.381], [1.437, 8.235, 7.306], [3.584, 8.614, 14.625], [5.852, 2.288, 16.373], [5.105, 0.403, 18.374], [1.539, 0.24, 23.91], [-0.214, 6.639, 24.334], [3.208, 4.069, 15.482], [1.542, 9.487, 22.326], [9.302, 9.241, 18.706], [5.04, 9.494, 22.322], [8.538, 0.242, 23.908], [5.039, 6.967, 22.523], [8.492, 4.017, 20.12], [5.039, 0.244, 23.906], [3.277, 5.498, 20.25], [1.039, 2.249, 15.184], [5.039, 1.717, 22.516], [6.584, 1.685, 18.246], [6.79, 8.081, 22.806], [6.79, 4.199, 24.279], [5.039, 5.494, 23.911], [-0.21, 2.827, 22.808], [3.29, 4.198, 24.283], [3.246, 2.858, 20.651], [5.822, 7.375, 17.065], [1.188, 5.075, 20.383], [1.279, 6.902, 19.585], [0.177, 0.482, 20.184], [7.202, 0.546, 19.891], [7.625, 5.524, 19.052], [-0.211, 4.197, 24.279], [8.54, 6.962, 22.513], [-0.102, 3.105, 20.674], [6.792, 6.641, 24.333], [6.688, 3.287, 20.7], [6.79, 2.831, 22.805], [1.539, 6.96, 22.52], [5.157, 3.201, 18.535], [3.288, 8.079, 22.81], [8.521, 9.143, 16.829], [6.789, 9.449, 24.281], [-0.212, 9.446, 24.277], [-0.43, 8.35, 20.772], [1.539, 1.71, 22.518], [1.816, 8.64, 17.966], [7.161, 8.225, 20.67], [3.287, 6.64, 24.338], [3.147, 6.898, 18.693], [8.54, 1.713, 22.518], [-0.221, 9.213, 15.786], [0.066, 4.624, 16.106], [8.653, 7.257, 19.442], [3.288, 2.83, 22.808], [8.882, 10.177, 20.406], [7.793, 0.509, 16.893], [1.586, 1.916, 19.682], [1.539, 5.49, 23.911], [5.038, 4.245, 22.324], [3.288, 1.39, 24.334], [3.29, 9.448, 24.283], [4.758, 4.15, 20.179], [6.788, 1.391, 24.332], [8.537, 9.49, 22.323], [2.303, 5.925, 17.129], [1.44, 9.036, 20.019], [8.54, 4.24, 22.322], [-0.211, 1.388, 24.337], [1.385, 3.914, 18.773], [1.663, 3.632, 16.696], [1.981, 1.767, 17.681], [8.539, 5.493, 23.905], [2.644, 0.178, 19.65], [-0.21, 8.076, 22.805], [1.541, 4.239, 22.327], [7.114, 8.284, 18.196], [7.344, 1.627, 15.087], [3.111, 5.545, 13.82], [4.906, 5.848, 18.188], [7.032, 6.617, 14.186], [3.224, -0.083, 17.512], [8.548, 4.81, 16.93], [0.752, 0.174, 14.553], [9.334, 6.951, 17.412], [4.24, 0.631, 11.776], [3.287, 8.276, 20.592], [9.744, 5.65, 20.31], [8.591, 0.634, 12.19], [9.296, 6.608, 14.132], [6.655, 5.668, 16.157], [3.139, 5.406, 11.591], [10.11, 3.402, 14.114], [9.263, 1.102, 14.1], [6.518, 0.677, 13.263], [5.044, 4.233, 16.594], [5.556, 5.113, 11.388], [8.308, 3.061, 18.328], [2.897, 9.934, 15.301], [6.924, 7.012, 11.97], [0.54, 7.531, 12.163], [5.384, 9.414, 19.939], [7.182, 8.29, 15.572], [0.743, 7.227, 16.41], [5.298, 5.363, 13.505], [8.204, 3.589, 15.056]]}, "notes_on_the_results": {"known_limit": "Where our DFT code holds a lanthanide's 4f shell in the core, it uses pslibrary's PAW files with an added f projector. That projector was set by agreement with VASP, so a repeat in VASP isn't wholly independent. "}, "run_times": ["melt and quench of 2 cells with the learned potential PET-MAD, 64 runs (174 atoms): 2,765 to 5,926 s each on 4 vCPUs (AMD EPYC, Intel Xeon).", "r²SCAN relaxation in our DFT code, 128 runs (174 atoms): 174 to 1,104 s each on 16 vCPUs (AMD EPYC, Intel Xeon).", "HSE06 single point in our DFT code, 4 runs (174 atoms): 585 to 1,023 s each on 16 vCPUs (AMD EPYC, Intel Xeon)."]}